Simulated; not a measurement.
{"formula": "Co4Ni15Al", "space_group": "P4/mmm", "property": "Bader charges", "method": {"name": "r²SCAN, with Bader's analysis of the density", "program": "our DFT code", "known_error": "In our tests on over 100 crystals, our DFT code's and VASP's mean charges of an element differed by 0.01 e in the median, and by about 0.3 e at most, in perchlorates, where our DFT code's match a calculation with all the electrons."}, "notes": ["Sites are numbered by element in the order of the structure's list, and are given only where an element's atoms differ by 0.05 e or more.", "A Bader charge is not an oxidation state: in a salt it's usually smaller, and in an alloy it also counts how the atoms share the space.", "Our own script averages the atoms' charges, and gives any maximum of the density on a bond between two like atoms of a non-metal or metalloid to those atoms.", "Electrons between the atoms, as in an electride, count as an atom's unless the density has a maximum there.", "The remaining notes are on the crystal's structure and ground state.", "r²SCAN puts the magnetic metals Cr, Fe and Co too low in energy beside many of their compounds, so one that has been made can seem unstable, most of all where that element is among its competing phases.", "r²SCAN can give a metal moments that are too large, or that the real one lacks, and can choose the wrong order."], "structure": {"cell": {"a": 3.488, "c": 17.601}, "sites": [["Co", "2g", 0, 0, 0.2011], ["Co", "2g", 0, 0, 0.4012], ["Ni", "1c", 0.5, 0.5, 0], ["Ni", "2e", 0, 0.5, 0.5], ["Ni", "2h", 0.5, 0.5, 0.2012], ["Ni", "2h", 0.5, 0.5, 0.4], ["Ni", "4i", 0, 0.5, 0.1022], ["Ni", "4i", 0, 0.5, 0.3012], ["Al", "1a", 0, 0, 0]], "relaxed_in": "r²SCAN", "starting_structure": "a calculated one from the Alexandria database"}, "values": {"mean_charges_e": {"Co": 0.24, "Ni": -0.2, "Al": 2.05}, "charges_of_unlike_sites_e": {"Ni1": -0.74, "Ni2": -0.08, "Ni3": -0.07, "Ni4": -0.09, "Ni5": -0.37, "Ni6": -0.08}, "mean_basin_volumes_Å3": {"Co": 10.3, "Ni": 11.2, "Al": 4.9}}, "ground_state": {"method": "r²SCAN", "program": "our DFT code", "energy_above_hull_meV_per_atom": 24, "magnetic_order": "ferromagnetic"}, "run_times": {"this_property": ["Our DFT code, r²SCAN single point with Bader charges (20 atoms, 1,024 k-points, spin-polarised): 2.3 min on 16 vCPUs (Intel Xeon)."]}}